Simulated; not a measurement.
{"formula": "Co2NiZn", "space_group": "P4mm", "property": "magnetic ground state among collinear orders", "method": {"name": "r²SCAN", "program": "dft", "known_error": "On metals of V to Ni other than oxides and halides in our tests, it told rightly whether a magnet has a net moment or is an antiferromagnet in 82 of 96, made strong magnets' net moments 14% too large on average, and gave moments to 13 of 22 that have no magnetic order. Its competing phases and elements may have used any of our builds. Put on one zero, their energies agreed within 0.13 meV per atom in nine of ten, but about one magnetic run in fifty ended in another state."}, "notes": ["The moments are spins alone, and a site's is that within a sphere whose radius is about 0.4 of its atom's shortest bond.", "A label such as Co1 counts that element's sites, in the structure's order.", "r²SCAN puts the magnetic metals Cr, Fe and Co too low in energy beside many of their compounds, so one that has been made can seem unstable, most of all where that element is among its competing phases.", "Plain r²SCAN's moments in the antiferromagnetic metals that we tested were about right where the measured ones are large, but 1 to 2 μB too high where those are about 2 μB or less. Plain r²SCAN also gives moments, small or large, to many metals that have no magnetic order."], "caution": "Some of these results are doubtful; see the notes after them.", "structure": {"cell": {"a": 2.543, "c": 6.976}, "sites": [["Co", "1a", 0, 0, 0], ["Co", "1b", 0.5, 0.5, 0.237], ["Ni", "1a", 0, 0, 0.4767], ["Zn", "1b", 0.5, 0.5, 0.7312]], "relaxed_in": "r²SCAN", "starting_structure": "a calculated one from the Alexandria database"}, "values": {"magnetic_order": "antiferromagnetic", "kind_of_order_is_decided_in_this_method": true, "net_moment_μB_per_formula_unit": 0.0, "site_moments_μB": {"Co1": [1.82, -1.82], "Co2": [2.02, -2.02], "Ni": [0.57, -0.57]}, "list_of_orders": [{"order": "the ground state's order (spins opposed in none of the Co1–Co2 pairs at 2.44 Å, none of the Co1–Co1 pairs at 2.55 Å and all of the Co1–Co2 pairs at 5.58 Å)", "energy_meV_per_magnetic_atom": -5.4}, {"order": "parallel spins", "energy_meV_per_magnetic_atom": 0}, {"order": "spins opposed in half of the Co1–Co2 pairs at 2.44 Å, all of the Co1–Co1 pairs at 2.55 Å and half of the Co1–Co2 pairs at 5.58 Å", "energy_meV_per_magnetic_atom": 104}, {"order": "spins opposed in all of the Co1–Co2 pairs at 2.44 Å, none of the Co1–Co1 pairs at 2.55 Å and all of the Co1–Co2 pairs at 5.58 Å", "energy_meV_per_magnetic_atom": 181}]}, "ground_state": {"method": "r²SCAN", "program": "dft", "energy_above_hull_meV_per_atom": 88}, "notes_on_the_results": {"notes": ["By their coarse meshes of k-points, the list's energies can be several meV off.", "Spins are parallel out to 3.60 Å, and opposed in all of the Co1–Ni pairs at 3.65 Å and in none at 4.19 Å. The spins form (001) layers 1.6 to 3.7 Å apart, three up and three down.", "This is the lowest state found from 13 collinear starts. The list's distances and energies, per Co or Ni atom, are from rougher runs with fewer k-points, on the structure relaxed from parallel spins. With the two compared states relaxed and with the full k-points, this state lies 5.0 meV per Co or Ni atom below parallel spins. The list leaves out further states, from +120 up."]}}